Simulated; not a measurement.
{"formula": "Ti4C3N", "space_group": "Pm-3m", "property": "shifts of the vibrations at Γ with pressure", "method": {"name": "harmonic modes at Γ, from force constants by perturbation theory in r²SCAN, in cells with 2% less and more volume, with the shape and atoms relaxed", "program": "The DFT code, with our own scripts for the modes and their slopes", "known_error": "In our only test on a metal, Sb, the slope was nearly twice the measured one, while in 14 insulators without moments, half of 62 measured slopes, all under 10 cm⁻¹ per GPa, were met within 0.4."}, "notes": ["A Grüneisen parameter is −d ln ν/d ln V, and a slope is that times the frequency over the bulk modulus, both at zero pressure and 0 K.", "In our tests, two codes' Grüneisen parameters differed by up to 0.15 for lines above 170 cm⁻¹, and mostly by up to 0.4 for those from 90 to 150, and none under 90 was compared.", "The k-points can move a metal's low modes far: in our tests a denser mesh raised one by half in one metal, and made a large imaginary one real in another."], "caution": "Some of these results are doubtful; see the notes after them.", "values": {"highest_mode_slope_cm-1_per_GPa": 2.7, "highest_mode_gruneisen_parameter": 1.2, "least_gruneisen_parameter_of_modes_from_50_cm-1": 1.2, "modes": [{"frequency_cm-1": 292, "symmetry": "T1u", "allowed_in": "infrared", "gruneisen_parameter": 1.93, "slope_cm-1_per_GPa": 2.1, "kinetic_energy_and_motion": "Ti 99%"}, {"frequency_cm-1": 295, "symmetry": "T2u", "allowed_in": "neither Raman nor infrared", "gruneisen_parameter": 1.43, "slope_cm-1_per_GPa": 1.6, "kinetic_energy_and_motion": "Ti 99%"}, {"frequency_cm-1": 352, "symmetry": "T1u", "allowed_in": "infrared", "gruneisen_parameter": 1.99, "slope_cm-1_per_GPa": 2.6, "kinetic_energy_and_motion": "Ti 97%"}, {"frequency_cm-1": 500, "symmetry": "T1u", "allowed_in": "infrared", "gruneisen_parameter": 1.82, "slope_cm-1_per_GPa": 3.3, "kinetic_energy_and_motion": "N 84%; stretches Ti–N"}, {"frequency_cm-1": 550, "symmetry": "T2u", "allowed_in": "neither Raman nor infrared", "gruneisen_parameter": 1.6, "slope_cm-1_per_GPa": 3.2, "kinetic_energy_and_motion": "C 99%; stretches Ti–C"}, {"frequency_cm-1": 556, "symmetry": "T1u", "allowed_in": "infrared", "gruneisen_parameter": 1.71, "slope_cm-1_per_GPa": 3.5, "kinetic_energy_and_motion": "C 85%; stretches Ti–C"}, {"frequency_cm-1": 616, "symmetry": "T1u", "allowed_in": "infrared", "gruneisen_parameter": 1.2, "slope_cm-1_per_GPa": 2.7, "kinetic_energy_and_motion": "C 95%; stretches Ti–C"}], "bulk_modulus_GPa": 273}, "structure": {"cell": {"a": 4.301}, "sites": [["Ti", "1a", 0, 0, 0], ["Ti", "3c", 0, 0.5, 0.5], ["C", "3d", 0.5, 0, 0], ["N", "1b", 0.5, 0.5, 0.5]], "relaxed_in": "r²SCAN", "starting_structure": "an ordered model of a disordered alloy, made by putting other elements into a structure from the Materials Project or the Crystallography Open Database and relaxing it with the learned potential PET-OMat"}, "ground_state": {"method": "r²SCAN", "program": "dft", "energy_above_hull_meV_per_atom": 0, "magnetic_order": "none"}, "notes_on_the_results": {"notes": ["If it's really a metal, free electrons largely hide the infrared lines.", "A separate calculation of its harmonic spectrum, by frozen waves, found no imaginary mode at its own wavevectors."]}, "run_times": {"this_property": ["r²SCAN relaxation in a fixed cell, 3 runs (8 atoms, 1,024 k-points, 1 step): 7 to 8 s each on 4 vCPUs (AMD EPYC), summing to 22 s.", "r²SCAN DFPT Γ-point phonons with their ground state, 3 runs (8 atoms, 1,024 k-points): 92 s to 1.7 min each on 16 vCPUs (AMD EPYC), summing to 4.8 min.", "Together these used 78 vCPU-minutes."]}}